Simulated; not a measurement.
{"formula": "Cu2Se", "space_group": "P4_32_12", "property": "band gap", "method": {"name": "HSE06, without phonons or spin–orbit coupling, but for the values that name the coupling", "program": "dft", "known_error": "In our tests on 80 compounds of Cu or Ag, HSE06 missed the measured gap by 0.35 eV on average, and was usually too narrow."}, "notes": ["HSE06's band edges were sought on its k-mesh, at points where the ground state's bands lie at or near their edges, and where its own levels pointed to a narrower gap. So a place that symmetry doesn't fix is usually taken from those bands, and is only rough.", "Coordinates of k are in the reciprocal axes of the conventional cell."], "structure": {"cell": {"a": 4.267, "c": 10.773}, "sites": [["Cu", "8b", 0.0724, 0.3937, 0.0818], ["Se", "4a", 0.9044, 0.9044, 0]], "relaxed_in": "r²SCAN", "starting_structure": "a calculated one from the Open Quantum Materials Database"}, "values": {"band_gap_eV": 1.27, "gap_type": "indirect", "valence_top_at": "near k = (0.14, 0.14, 0)", "conduction_bottom_at": "Γ", "least_direct_gap_eV": 1.52, "least_direct_gap_at": "Γ", "band_gap_with_spin_orbit_eV": 1.25}, "measured": ["Measured on Cu2Se (phase not stated): band gap 1.4 eV.", "Measured on Cu2Se (α, Fm-3m): band gap 1.25 eV.", "Measured on Cu2Se (phase not stated): band gap 1.4 eV (300 K, indirect).", "Measured on Cu2Se (fluorite, Fm-3m): band gap 1.2 eV (300 K, direct, uncertain)."], "ground_state": {"method": "r²SCAN", "program": "dft", "energy_above_hull_meV_per_atom": 64, "band_gap_eV": 0.58, "magnetic_order": "none"}, "notes_on_the_results": {"notes": ["At their nearest, the two edges' k-points lie 0.30 Å⁻¹ apart.", "The gap with spin–orbit coupling is HSE06's, less the 0.02 eV that the coupling takes from the gap in r²SCAN on this structure.", "The remaining notes are on the crystal's structure and ground state.", "Only estimates put some other structures of this formula higher, so one may still be lower. They rest partly on stored DFT results in the DFT code's r²SCAN+rVV10, shifted by a fit to the scale of the DFT code's r²SCAN, and partly on structures that a learned potential relaxed, and DFT didn't."]}, "run_times": {"this_property": ["HSE06 single point with band energies (12 atoms, 147 k-points, bands at 5 k-points): 40 s on 16 vCPUs (AMD EPYC).", "r²SCAN+SOC single point with band energies (12 atoms, 100 k-points, with a search for the band edges over many further k-points): 71 s on 16 vCPUs (Intel Xeon).", "Together these used 30 vCPU-minutes.", "Of these, the runs added for a study of the band edges with spin–orbit coupling (methods run: r²SCAN+SOC) used 19 vCPU-minutes.", "A calculation may also rest on runs that weren't added for it."]}}